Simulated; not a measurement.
{"formula": "Ba5Ca7", "space_group": "Pmm2", "property": "Bader charges", "method": {"name": "r²SCAN, with Bader's analysis of the density", "program": "our DFT code", "known_error": "In our tests on over 100 crystals, our DFT code's and VASP's mean charges of an element differed by 0.01 e in the median, and by about 0.3 e at most, in perchlorates, where our DFT code's match a calculation with all the electrons."}, "notes": ["Sites are numbered by element in the order of the structure's list, and are given only where an element's atoms differ by 0.05 e or more.", "A Bader charge is not an oxidation state: in a salt it's usually smaller, and in an alloy it also counts how the atoms share the space.", "Our own script averages the atoms' charges, and gives any maximum of the density on a bond between two like atoms of a non-metal or metalloid to those atoms.", "Electrons between the atoms, as in an electride, count as an atom's unless the density has a maximum there."], "caution": "The crystal's structure or ground state is in some doubt; see the notes after the results.", "values": {"mean_charges_e": {"Ba": 0.39, "Ca": -0.23}, "charges_of_unlike_sites_e": {"Ba1": 0.36, "Ba2": 0.43, "Ba3": 0.36, "Ca1": -0.24, "Ca2": -0.01, "Ca3": -0.25, "Ca4": -0.12, "Ca5": -0.45}, "mean_basin_volumes_Å3": {"Ba": 50.1, "Ca": 53.7}, "electrons_outside_the_atoms_per_formula_unit": 0.3}, "structure": {"cell": {"a": 4.194, "b": 12.616, "c": 11.959}, "sites": [["Ba", "1a", 0, 0, 0], ["Ba", "2g", 0, 0.3378, 0.4751], ["Ba", "2h", 0.5, 0.168, 0.7328], ["Ca", "1a", 0, 0, 0.4617], ["Ca", "1d", 0.5, 0.5, 0.218], ["Ca", "1d", 0.5, 0.5, 0.7563], ["Ca", "2g", 0, 0.3394, 0.9961], ["Ca", "2h", 0.5, 0.1717, 0.2321]], "relaxed_in": "r²SCAN", "starting_structure": "a calculated one from the Alexandria database"}, "ground_state": {"method": "r²SCAN", "program": "our DFT code", "energy_above_hull_meV_per_atom": 22, "magnetic_order": "ferrimagnetic", "kind_of_order_is_decided_in_this_method": false}, "notes_on_the_results": {"notes": ["The density has maxima away from the nuclei, whose 0.30 electrons per formula unit belong to no atom.", "The remaining notes are on the crystal's structure and ground state.", "DFT often gives a metal weak moments that the real one lacks, so this one's may not be real."]}, "run_times": {"this_property": ["Our DFT code, r²SCAN single point with Bader charges (12 atoms, 144 k-points, spin-polarised): 30 min on 16 vCPUs (AMD EPYC)."]}}